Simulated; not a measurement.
{"formula": "LaPmPdSe3", "space_group": "P2_1/m", "property": "band gap", "method": {"name": "HSE06, without phonons or spin–orbit coupling", "program": "our DFT code", "known_error": "In our tests on nine compounds of Pd, Pt or Ir without moments, none an oxide, fluoride or chloride, HSE06 missed the measured gap by 0.3 eV on average, either way."}, "notes": ["Real 4f levels can lie within the gap, and absorb light below it.", "Coordinates of k are in the reciprocal axes of the conventional cell.", "The remaining notes are on the crystal's structure and ground state.", "Pm is calculated as trivalent, with its 4f electrons held in the core, so their moment and levels are left out. Its PAW file is pslibrary's, regenerated with an added f projector that was set by agreement with VASP."], "caution": "The crystal's structure or ground state is in some doubt; see the notes after the results.", "structure": {"cell": {"a": 8.284, "b": 4.088, "c": 9.169, "beta": 103.29}, "sites": [["La", "2e", 0.1868, 0.25, 0.2581], ["Pm", "2e", 0.6816, 0.25, 0.1804], ["Pd", "2e", 0.0927, 0.25, 0.5956], ["Se", "2e", 0.0847, 0.25, 0.8729], ["Se", "2e", 0.5815, 0.25, 0.843], ["Se", "2e", 0.7462, 0.25, 0.4972]], "relaxed_in": "r²SCAN+rVV10", "starting_structure": "a calculated one from the Alexandria database"}, "values": {"band_gap_eV": 0.37, "gap_type": "indirect", "valence_top_at": "Γ", "conduction_bottom_at": "zone-boundary point k = (0, 0, 0.5)", "least_direct_gap_eV": 0.41, "least_direct_gap_at": "zone-boundary point k = (0, 0, 0.5)"}, "ground_state": {"method": "r²SCAN+rVV10", "program": "our DFT code", "energy_above_hull_meV_per_atom": 46, "band_gap_eV": 0.0, "magnetic_order_without_4f_moments": "none"}, "notes_on_the_results": {"notes": ["The remaining notes are on the crystal's structure and ground state.", "The ground state's bands, in r²SCAN+rVV10, touch or overlap only slightly, and that functional can close a real gap."]}, "run_times": {"this_property": ["Our DFT code, HSE06 single point with band energies, 2 runs (12 atoms, 48 k-points): 3.0 min (bands at 5 k-points) and 5.5 min (bands at 2 k-points) on 16 vCPUs.", "Our DFT code, HSE06 single point (12 atoms, 48 k-points): 1.9 min on 16 vCPUs (Intel Xeon).", "Together these used 2.8 vCPU-hours."]}}